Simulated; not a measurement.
{"formula": "SrMgF4", "space_group": "Cmc2_1", "property": "electronic permittivity and Born charges", "method": {"name": "HSE06 perturbation theory, with the ions held, on the structure from r²SCAN", "program": "dft", "known_error": "In our tests of HSE06 on 19 crystals without moments, the electronic permittivity was typically 2% from the measured one, and at worst 35% too low."}, "notes": ["The indices and the reflectance, at normal incidence, hold well below the gap and above the vibrations, and the polarisability is by Clausius and Mossotti's relation. A single permittivity is a mean over directions, and the single index and the reflectance follow from the mean electronic permittivity. The principal indices are listed lowest first, and the birefringence is their spread.", "Tensors have x along a and y in the plane of a and b, and a Born tensor is that of the atom at its site's listed position, with a row for each direction of the field. An element's sites are numbered in the structure's order.", "The structure's stability wasn't tested in HSE06.", "The remaining notes are on the crystal's structure and ground state.", "The gap of a halide in r²SCAN is typically 25 to 35% too narrow, by our tests."], "values": {"electronic_permittivity": 2.05, "refractive_index": 1.43, "principal_refractive_indices": [1.417, 1.434, 1.441], "birefringence": 0.025, "reflectance_below_the_gap": 0.031, "electronic_polarisability_Å3_per_formula_unit": 4.92, "electronic_permittivity_tensor": [[2.08, 0, 0], [0, 2.01, 0], [0, 0, 2.06]], "born_charges_e": [{"site": "Sr", "mean": 2.43, "tensor": [[2.61, 0, 0], [0, 2.23, 0.15], [0, 0.13, 2.43]]}, {"site": "Mg", "mean": 1.99, "tensor": [[1.97, 0, 0], [0, 1.98, -0.05], [0, 0, 2.03]]}, {"site": "F1", "mean": -1.08, "tensor": [[-1.28, 0, 0], [0, -0.89, -0.1], [0, -0.08, -1.06]]}, {"site": "F2", "mean": -1.14, "tensor": [[-1.13, 0, 0], [0, -1.17, -0.13], [0, -0.16, -1.12]]}, {"site": "F3", "mean": -1.13, "tensor": [[-1.18, 0, 0], [0, -0.97, -0.04], [0, -0.04, -1.23]]}, {"site": "F4", "mean": -1.08, "tensor": [[-0.98, 0, 0], [0, -1.2, -0.12], [0, -0.12, -1.05]]}]}, "structure": {"cell": {"a": 3.942, "b": 14.403, "c": 5.61}, "sites": [["Sr", "4a", 0, 0.1578, 0], ["Mg", "4a", 0, 0.4156, 0.0532], ["F", "4a", 0, 0.0844, 0.5743], ["F", "4a", 0, 0.2984, 0.2457], ["F", "4a", 0, 0.3384, 0.7684], ["F", "4a", 0, 0.4659, 0.3888]], "relaxed_in": "r²SCAN", "starting_structure": "a measured one from the Crystallography Open Database"}, "ground_state": {"method": "r²SCAN", "program": "dft", "energy_above_hull_meV_per_atom": 18, "magnetic_order": "none"}, "run_times": {"this_property": ["HSE06 single point (12 atoms, 20 k-points): 10 s on 16 vCPUs (AMD EPYC).", "HSE06 DFPT permittivity and Born charges with their ground state (12 atoms, 20 k-points): 1.9 min on 16 vCPUs (AMD EPYC).", "Together these used 33 vCPU-minutes."]}}